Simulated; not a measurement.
{"material": "Fm-3m Co₂MnSi(110) on Pm-3m FeCo(110)", "family": "joints between two conductors", "design": {"substrate": "FeCo", "film": "Co2MnSi", "fit": 1}, "method": "One abrupt interface between two stoichiometric slabs in vacuum, at 0 K, with the film strained to the substrate. Indices are on the axes of each space group's standard setting. Each crystal was relaxed beforehand in r²SCAN+rVV10 in VASP. The learned potential PET-MAD ranked its faces and endings, and with D3 chose the arrangement, and but for magnetic metals and some other magnets set the film's thinning and inner displacements and each slab's far face, which DFT holds as they are. r²SCAN+rVV10 in our DFT code (PAW, 480 eV, dipole correction) relaxed up to 6 Å on each side of the interface, and the same atoms of each slab alone, for up to three pairs of endings. The values are those of the pair with the highest work of separation less the cost of its two cuts, which is the potential's less what the bare slabs gain in DFT.", "check_against_measurements": {"summary": "The works were compared with published values for 30 pairs. The 6 pairs of solid elements, whose values rest on estimated surface energies, were 0.27 J/m² off (root mean square), but the 24 of a metal on a carbide, nitride or boride, mostly measured as liquid drops and then raised by 28% (the median by which the solid metals' calculated surface energies exceed their liquids' measured surface tensions), were 1.3 J/m² too high on average, and their differences hardly beat predicting none (1.15 against 1.26 J/m²). The work functions of 41 faces, nearly all of elements, were 0.31 eV off, and 0.11 eV too low on average. Works between other compounds, and the distance, are unchecked. About a fifth of the library was added after this comparison: most of its magnets, ordered alloys and semimetals, every crystal of over 24 atoms, and those with Pr, Nd or a noble gas.", "properties": {"work of separation": {"bar": "missed, with an error in a change of 1.18 J/m², against a bar of 0.45 and 1.44 for predicting no change", "least_change_taken_as_resolved": "1.45 J/m²"}, "contact potential": {"bar": "missed, with an error in a change of 0.41 eV, against a bar of 0.30 and 0.82 for predicting no change", "least_change_taken_as_resolved": "0.45 eV"}}}, "warnings": ["Nothing tests whether the two crystals would react, or whether this interface could be grown. Other faces, endings or oxygen contents can give very different values."], "substrate": {"formula": "FeCo", "space_group": "Pm-3m", "lattice_lengths_A": [2.828, 2.828, 2.828], "face": "(110)", "cells_in_the_ending": 1, "outer_planes_before_relaxing": "FeCo, FeCo at 2.0 Å", "bare_work_function_eV": 5.02}, "film": {"formula": "Co2MnSi", "space_group": "Fm-3m", "lattice_lengths_A": [5.573, 5.573, 5.573], "face": "(110)", "cells_in_the_ending": 1, "outer_planes_before_relaxing": "Co₂MnSi, Co₂MnSi at 2.0 Å", "note": "The lattice lengths are the unstrained crystal's, and the bare levels the strained film's.", "bare_work_function_eV": 4.76}, "fit": "1 cell of Co₂MnSi(110) on 2 of FeCo(110), with [1-10] along [1-10], in 22.6 Å² and 48 atoms; the film is strained by +1.5% and +1.5% in the plane and −1.6% along its normal", "values": {"work_of_separation_J_per_m2": 5.05, "shortest_distance_across_A": 2.42, "contact_potential_eV": -0.26}, "standard_errors": {}, "definitions": {"work_of_separation_J_per_m2": "The energy to part the interface into two relaxed slabs, with the film still strained.", "shortest_distance_across_A": "The shortest distance between an atom of the substrate and one of the film.", "contact_potential_eV": "The film's work function less the substrate's, on the bare faces that join."}, "search": ["the learned potential PET-MAD, with D3's dispersion, relaxed 32 placings, and has a work of separation of 5.78 J/m² for this one", "FeCo ends, before relaxing and in one cell of its face, in FeCo, FeCo at 2.0 Å", "Co₂MnSi ends, before relaxing and in one cell of its face, in Co₂MnSi, Co₂MnSi at 2.0 Å", "the potential has no spin, and was given Cr in place of Fe and Ni in place of Co", "in the search, ferromagnetic FeCo kept its bulk's structure throughout", "in the search, ferromagnetic Co₂MnSi kept its bulk's structure throughout"], "other_endings": [], "bonding": "shortest distance across 2.42 Å (Co–Co, the film's atom first); contacts within 1.17 times their covalent radii and 0.7 Å of both atoms' shortest: Co–Co 17.7 per nm² at 2.42–2.45 Å, Mn–Fe 8.8 per nm² at 2.53 Å, Si–Fe 8.8 per nm² at 2.56 Å, Co–Fe 17.7 per nm² at 2.78–2.89 Å, Mn–Co 8.8 per nm² at 2.83–2.92 Å", "structure": {"cell_A": [[0.0, 3.999, 0.0], [-5.656, 0.0, 0.0], [0.0, 0.0, 35.84]], "symbols": "Fe Co Fe Co Fe Co Fe Co Fe Co Fe Co Fe Co Fe Co Fe Co Fe Co Fe Co Fe Co Co Co Mn Si Co Co Mn Si Co Co Mn Si Co Co Mn Si Co Co Mn Si Co Co Mn Si", "substrate_atoms": 24, "positions_from_the_learned_potential_A": [[-2.83, 2.0, 7.14], [-1.41, 0.0, 7.14], [-2.83, 0.0, 9.14], [-1.41, 2.0, 9.14], [-2.83, 2.0, 11.14], [-1.41, 0.0, 11.14], [-2.83, 0.0, 13.14], [-1.41, 2.0, 13.14], [-2.83, 2.0, 15.13], [-1.41, 0.0, 15.13], [-2.83, 0.0, 17.13], [-1.41, 2.0, 17.13], [0.0, 2.0, 7.14], [-4.24, 0.0, 7.14], [0.0, 0.0, 9.14], [-4.24, 2.0, 9.14], [0.0, 2.0, 11.14], [-4.24, 0.0, 11.14], [0.0, 0.0, 13.14], [-4.24, 2.0, 13.14], [0.0, 2.0, 15.13], [-4.24, 0.0, 15.13], [0.0, 0.0, 17.13], [-4.24, 2.0, 17.13], [-0.0, 0.24, 28.7], [-2.83, 0.24, 28.7], [-1.42, 2.24, 28.7], [-4.25, 2.24, 28.7], [-2.83, 2.24, 26.77], [-0.0, 2.24, 26.77], [-4.25, 0.24, 26.77], [-1.42, 0.24, 26.77], [-0.0, 0.24, 24.83], [-2.83, 0.24, 24.83], [-1.42, 2.24, 24.83], [-4.25, 2.24, 24.83], [-2.83, 2.24, 22.89], [-0.0, 2.24, 22.89], [-4.25, 0.24, 22.89], [-1.42, 0.24, 22.89], [-0.0, 0.24, 20.95], [-2.83, 0.24, 20.95], [-1.42, 2.24, 20.95], [-4.25, 2.24, 20.95], [-2.83, 2.24, 19.01], [-0.0, 2.24, 19.01], [-4.25, 0.24, 19.01], [-1.42, 0.24, 19.01]], "relaxed_positions_A": [[-2.83, 2.0, 7.14], [-1.41, 0.0, 7.14], [-2.83, 0.0, 9.14], [-1.41, 2.0, 9.14], [-2.83, 2.0, 11.14], [-1.41, 0.0, 11.14], [-2.83, 0.01, 13.13], [-1.41, 2.01, 13.13], [-2.83, 2.01, 15.14], [-1.41, 0.01, 15.12], [-2.81, 0.02, 17.11], [-1.41, 2.02, 17.13], [0.0, 2.0, 7.14], [-4.24, 0.0, 7.14], [0.0, 0.0, 9.14], [-4.24, 2.0, 9.14], [0.0, 2.0, 11.14], [-4.24, 0.0, 11.14], [-0.0, 0.01, 13.13], [-4.24, 2.01, 13.13], [0.0, 2.01, 15.14], [-4.24, 0.01, 15.12], [-0.01, 0.02, 17.11], [-4.24, 2.03, 17.13], [-0.0, 0.11, 28.92], [-2.83, 0.11, 28.92], [-1.41, 2.11, 28.92], [-4.24, 2.11, 28.92], [-2.83, 2.11, 26.98], [-0.0, 2.11, 26.98], [-4.24, 0.11, 26.98], [-1.41, 0.11, 26.98], [-0.0, 0.11, 25.04], [-2.83, 0.11, 25.04], [-1.41, 2.11, 25.04], [-4.24, 2.11, 25.04], [-2.84, 2.11, 23.08], [0.01, 2.11, 23.08], [-4.24, 0.11, 23.09], [-1.41, 0.11, 23.09], [-0.0, 0.11, 21.14], [-2.83, 0.11, 21.14], [-1.41, 2.11, 21.12], [-4.24, 2.11, 21.12], [-2.8, 2.1, 19.11], [-0.02, 2.1, 19.11], [-4.24, 0.1, 19.19], [-1.41, 0.11, 19.24]], "largest_force_eV_per_A": 0.064}, "run_times": ["structure search with the learned potential PET-MAD and D3 (48 atoms): 78 s on 16 vCPUs (AMD EPYC).", "r²SCAN+rVV10 relaxation of a slab in our DFT code, 3 runs (24 to 48 atoms): 61 to 923 s each on 16 vCPUs (AMD EPYC, Intel Xeon).", "r²SCAN+rVV10 single point of a slab in our DFT code, 3 runs (24 to 48 atoms): 19 to 450 s each on 16 vCPUs (AMD EPYC, Intel Xeon)."]}